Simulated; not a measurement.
{"formula": "Rh4Ga3Si", "space_group": "I4/mmm", "property": "relaxed structure and formation energy", "method": {"name": "r²SCAN", "program": "dft", "known_error": "On alloys and other crystals with few anions or none in our tests, it missed measured formation enthalpies by 0.05 eV per atom and volumes by 1.5% on average. Its competing phases and elements may have used any of our builds. Put on one zero, their energies agreed within 0.13 meV per atom in nine of ten, but about one magnetic run in fifty ended in another state."}, "notes": ["A learned potential took the relaxation's first steps, and DFT finished it. No distortion of lower symmetry was looked for, except any that an order of spins or orbitals brings, so the crystal may be unstable against one.", "The hull is built from a list of measured and predicted phases of these elements, in the same method. Most of those were relaxed by a learned potential and then loosely by DFT, which in a few left the potential's cell as it was.", "In our tests the cohesive energies of 22 transition metals missed by 0.4 eV per atom on average, and a compound carries its elements' errors in proportion.", "The states at the Fermi level are averaged over about 0.1 eV.", "A label such as Ga1 counts that element's sites, in the structure's order.", "The formation energy is relative to fcc Rh, α-Ga and diamond Si.", "Our list of phases has no other structure of this formula, so none was compared."], "values": {"formation_energy_eV_per_atom": -0.695, "energy_above_hull_meV_per_atom": 63, "cohesive_energy_eV_per_atom": 5.06, "band_gap_eV": 0.0, "states_at_fermi_level_per_eV_per_atom": 0.3, "unenhanced_sommerfeld_coefficient_mJ_per_K2_per_mol_of_atoms": 0.72, "density_g_per_cm3": 10.06, "volume_Å3_per_atom": 13.39, "magnetic_order": "none", "dimensions_of_bonding": 3, "is_polar": false, "nearest_neighbours_Å": {"Rh–Ga": 2.54, "Rh–Si": 2.54}, "neighbours": {"Rh": "6 Ga (2 at 2.54, 2 at 2.64 and 2 at 2.67 Å), 2 Si at 2.54 Å and 5 Rh (4 at 2.88 and 1 at 3.05 Å)", "Ga1": "8 Rh at 2.54 Å and 4 Si at 2.88 Å", "Ga2": "8 Rh (4 at 2.64 and 4 at 2.67 Å) and 4 Ga at 2.88 Å", "Si": "8 Rh at 2.54 Å and 4 Ga at 2.88 Å"}, "lowest_mixture_of_other_formulas": [{"formula": "RhGa", "space_group": "Pm-3m", "share_of_atoms": 0.75, "formation_energy_eV_per_atom": -0.727, "structure_is_from": "the Materials Project"}, {"formula": "RhSi", "space_group": "Pnma", "share_of_atoms": 0.25, "formation_energy_eV_per_atom": -0.846, "structure_is_from": "the Materials Project"}], "energy_above_that_mixture_meV_per_atom": 63}, "structure": {"cell": {"a": 4.076, "c": 12.895}, "sites": [["Rh", "8g", 0, 0.5, 0.1181], ["Ga", "2a", 0, 0, 0], ["Ga", "4e", 0, 0, 0.2485], ["Si", "2b", 0, 0, 0.5]], "relaxed_in": "r²SCAN", "before_relaxation": {"source": "a calculated one from the Alexandria database", "space_group": "I4/mmm", "cell": {"a": 4.128, "c": 12.984}, "sites": [["Rh", "8g", 0, 0.5, 0.1183], ["Ga", "2a", 0, 0, 0], ["Ga", "4e", 0, 0, 0.2488], ["Si", "2b", 0, 0, 0.5]]}}, "notes_on_the_results": {"notes": ["No lower state came from starting with parallel spins."]}, "run_times": {"relaxation_and_ground_state": ["The learned potential PET-MAD, first guess at the structure, which DFT may not use (8 atoms): 15 s on 4 vCPUs (AMD EPYC).", "r²SCAN single point, 5 runs (8 atoms): from 10 s (100 k-points, spin-polarised) to 20 s (800 k-points) on 4 vCPUs (Intel Xeon), summing to 67 s.", "r²SCAN relaxation (8 atoms, 400 k-points, 7 steps): 37 s on 4 vCPUs (Intel Xeon).", "r²SCAN relaxation (8 atoms, 800 k-points, 4 steps): 9 s on 16 vCPUs (Intel Xeon).", "r²SCAN single point with band energies (8 atoms, 400 k-points, bands at 184 k-points): 22 s on 4 vCPUs (Intel Xeon).", "Together these used 12 vCPU-minutes."]}}